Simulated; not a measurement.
{"conductor": "TaAs (TaAs type)", "space_group": "I4_1md (109)", "shape": "a free-standing (001) film whose faces are the two unlike sides of one cut, with the upper ending in Ta", "atoms_in_the_bare_cut's_repeat": "Ta2As2", "cover_on_the_upper_face": "O", "nominal_thickness_nm_at_r²SCAN's_lattice": 0.59, "series": ["The (001) films of TaAs (TaAs type) whose faces are the two unlike sides of one cut, with the upper ending in Ta, with O on the upper face", "Covers on the 0.59 nm (001) film of TaAs (TaAs type) whose faces are the two unlike sides of one cut, with the upper ending in Ta"], "about": "The ballistic conductance counts the channels that are open along the current, with the atoms at rest. It's the most that this perfect periodic structure could pass, with ideal contacts, and isn't a resistivity: a real line conducts far less once it's longer than a mean free path, and roughness can scatter its surface's states most.", "method": "Plane-wave PAW DFT in VASP, in r²SCAN, PBEsol, RPBE and PBEsol+SOC, at 450 eV, with the datasets O, As and Ta_pv, about 13 Å of vacuum and no dipole correction. The structure is r²SCAN's, and in PBEsol and RPBE it's scaled evenly to that method's own bulk volume, without being relaxed again. PBEsol+SOC adds spin–orbit coupling to PBEsol's converged potential, without further self-consistency. The self-consistent run, which gives the work function, has a Gaussian smearing of 0.06 eV, and k-points that span 60 Å or more. In its fixed potential we took the bands and their slopes at 598 k-points in r²SCAN, on a mesh that is 2 times as fine near the Fermi level. Our own script then continued each level linearly across its cell of that mesh, found the chemical potential at 300 K, and averaged the number of open channels over the electrons' energies. The bulk's values are calculated likewise, along the same direction, with our tests' finer mesh and shorter step, which may still leave them a few per cent too high. The nominal thickness is that of a layer that holds the conductor's atoms at the bulk's mean volume for an atom. The adsorption energy is over the bare film and half of a molecule of O2, at 0 K and with no zero-point energy, so a negative one binds. 1 fΩ m² is 10⁻¹⁵ Ω m², and one quantum is 77.5 µS.", "structure_found_by": "It's a flat cut through the crystal. It keeps r²SCAN's bulk lattice along its plane, in the shortest repeat. PBEsol relaxed all its atoms, both as cut and from a shaken start with no symmetry. The shaken one ended no lower, to within 4 meV, so r²SCAN then relaxed the other. Longer repeats and other packings weren't searched, so it needn't be the lowest form, and a real film might reconstruct or break up. One O atom in each repeat was then set on the upper face at 6 places in turn, and the whole film was shaken and relaxed in PBEsol. Those ended up to 0.72 eV apart, and r²SCAN relaxed the lowest, in any symmetry that it nearly had and that cost it no energy. Other coverages, other orders and starts beneath the face weren't tried. The cover has one atom in each repeat of the bare film, or 8.4 per nm². It's perfectly ordered, so it changes the bands but scatters nothing. Its atoms lie 3.4 Å apart, in rows that are 3.4 Å apart and run at 0° to [010] and 90° to [100]. r²SCAN's relaxation has 0.1 eV of smearing, and k-points that span 40 Å or more. With those it also tried a start with parallel moments and one with mixed signs. No moment of 0.1 μB stayed that lowers the cell by 3 meV, so the final runs start with no spin. The bare film, with which it's compared, is magnetic.", "tests": "Our sums gave free electrons' exact conductance within 1% in one, two and three dimensions, but they can miscount at a node or a small gap, usually upwards, unless the mesh there is very fine. Several metals' bulk conductances are within about 1% of those that a second code, our DFT code, gave by another method, and CoSi's and CuAl2's within 3%. A finer mesh moved most tested bulks' by at most about 1%. In seven films, of Cu, Ru, Mo, NiAl, MoP, CoSi and NbAs, a cutoff of 600 eV, 5 Å more vacuum, denser k-points or a finer mesh for the bands moved r²SCAN's conductance by at most 1.1%, its excess energy by 0.4% and its work function by 0.03 eV (0.7%). ", "lab_check": "The conductance hasn't been checked against measurements. The work functions missed our check, on 24 clean faces of ten elements, in films of 1.5 nm or more, against Derry, Kern and Worth's recommended values (as arXiv:1902.07811 quotes them). On average r²SCAN's were 0.28 eV (5.9%) off, PBEsol's 0.20 eV (4.2%) and RPBE's 0.41 eV (8.7%), mostly too low, where our mark was 5%. Their changes between faces were 38 to 43% off, against a mark of 35%, though about 89% had the right sign.", "doubts": ["Some of these results are doubtful; see the notes after them."], "results": {"r²SCAN": {"ballistic_conductance_along": {"[010]": {"in_quanta_of_2e2_over_h_per_nm_of_width": 3.99, "per_area_of_the_cross_section_per_fOhm_m2": 0.527, "the_bulk's_per_fOhm_m2": 0.0381, "over_the_bulk's": 13.8, "over_the_bare_film's": 1.23, "quanta_with_the_chemical_potential_shifted_by_eV": {"-0.2": 3.05, "-0.1": 3.61, "+0.1": 4.17, "+0.2": 4.21}, "conductivity_over_the_bulk's_if_all_states_had_one_lifetime": 14.8}, "[100]": {"in_quanta_of_2e2_over_h_per_nm_of_width": 2.66, "per_area_of_the_cross_section_per_fOhm_m2": 0.352, "the_bulk's_per_fOhm_m2": 0.0381, "over_the_bulk's": 9.24, "over_the_bare_film's": 0.597, "quanta_with_the_chemical_potential_shifted_by_eV": {"-0.2": 2.59, "-0.1": 2.43, "+0.1": 2.84, "+0.2": 2.99}, "conductivity_over_the_bulk's_if_all_states_had_one_lifetime": 7.88}}, "density_of_states_at_the_chemical_potential_per_eV_and_atom_of_the_conductor": 0.316, "the_bulk's_density_of_states": 0.0314, "mean_of_the_two_faces'_work_functions_eV": 5.18, "adsorption_energy_eV_per_atom": -4.94}, "PBEsol": {"lengths_scaled_by": 0.994, "ballistic_conductance_along": {"[010]": {"in_quanta_of_2e2_over_h_per_nm_of_width": 4.28, "per_area_of_the_cross_section_per_fOhm_m2": 0.569, "the_bulk's_per_fOhm_m2": 0.0376, "over_the_bulk's": 15.1, "over_the_bare_film's": 1.24, "quanta_with_the_chemical_potential_shifted_by_eV": {"-0.2": 3.95, "-0.1": 4.15, "+0.1": 4.39, "+0.2": 4.35}, "conductivity_over_the_bulk's_if_all_states_had_one_lifetime": 16.8}, "[100]": {"in_quanta_of_2e2_over_h_per_nm_of_width": 2.95, "per_area_of_the_cross_section_per_fOhm_m2": 0.392, "the_bulk's_per_fOhm_m2": 0.0376, "over_the_bulk's": 10.4, "over_the_bare_film's": 0.603, "quanta_with_the_chemical_potential_shifted_by_eV": {"-0.2": 3.5, "-0.1": 2.96, "+0.1": 3.09, "+0.2": 3.23}, "conductivity_over_the_bulk's_if_all_states_had_one_lifetime": 9.16}}, "density_of_states_at_the_chemical_potential_per_eV_and_atom_of_the_conductor": 0.345, "the_bulk's_density_of_states": 0.0321, "mean_of_the_two_faces'_work_functions_eV": 5.1, "adsorption_energy_eV_per_atom": -4.91}, "RPBE": {"lengths_scaled_by": 1.0099, "ballistic_conductance_along": {"[010]": {"in_quanta_of_2e2_over_h_per_nm_of_width": 4.13, "per_area_of_the_cross_section_per_fOhm_m2": 0.541, "the_bulk's_per_fOhm_m2": 0.0378, "over_the_bulk's": 14.3, "over_the_bare_film's": 1.24, "quanta_with_the_chemical_potential_shifted_by_eV": {"-0.2": 3.36, "-0.1": 3.91, "+0.1": 4.29, "+0.2": 4.24}, "conductivity_over_the_bulk's_if_all_states_had_one_lifetime": 16.0}, "[100]": {"in_quanta_of_2e2_over_h_per_nm_of_width": 2.8, "per_area_of_the_cross_section_per_fOhm_m2": 0.366, "the_bulk's_per_fOhm_m2": 0.0378, "over_the_bulk's": 9.7, "over_the_bare_film's": 0.596, "quanta_with_the_chemical_potential_shifted_by_eV": {"-0.2": 2.96, "-0.1": 2.81, "+0.1": 2.96, "+0.2": 3.11}, "conductivity_over_the_bulk's_if_all_states_had_one_lifetime": 8.69}}, "density_of_states_at_the_chemical_potential_per_eV_and_atom_of_the_conductor": 0.355, "the_bulk's_density_of_states": 0.0355, "mean_of_the_two_faces'_work_functions_eV": 4.96, "adsorption_energy_eV_per_atom": -4.47}, "PBEsol+SOC": {"lengths_scaled_by": 0.994, "ballistic_conductance_along": {"[010]": {"in_quanta_of_2e2_over_h_per_nm_of_width": 4.28, "per_area_of_the_cross_section_per_fOhm_m2": 0.57, "the_bulk's_per_fOhm_m2": 0.0291, "over_the_bulk's": 19.6, "quanta_with_the_chemical_potential_shifted_by_eV": {"-0.2": 3.88, "-0.1": 4.17, "+0.1": 4.26, "+0.2": 4.3}, "conductivity_over_the_bulk's_if_all_states_had_one_lifetime": 28.8}, "[100]": {"in_quanta_of_2e2_over_h_per_nm_of_width": 2.95, "per_area_of_the_cross_section_per_fOhm_m2": 0.393, "the_bulk's_per_fOhm_m2": 0.0291, "over_the_bulk's": 13.5, "quanta_with_the_chemical_potential_shifted_by_eV": {"-0.2": 3.37, "-0.1": 3.11, "+0.1": 3.04, "+0.2": 3.16}, "conductivity_over_the_bulk's_if_all_states_had_one_lifetime": 16.0}}, "density_of_states_at_the_chemical_potential_per_eV_and_atom_of_the_conductor": 0.377, "the_bulk's_density_of_states": 0.038}}, "agreement_on_the_conductance_per_area": {"[010]": {"range_across_methods_as_percent_of_their_mean": 8, "it_is": "above the bulk's in every method"}, "[100]": {"range_across_methods_as_percent_of_their_mean": 11, "it_is": "above the bulk's in every method"}}, "inside_the_film": {"about": "In r²SCAN. The shares of the conductance along [010] weigh each state by its projections on the atoms' spheres, which favour d orbitals.", "layers": 4, "spacings_of_the_top_layers_in_the_bulk_and_here_A": [[0.968, 1.235], [1.962, 1.898], [0.968, 1.077]], "the_cover": {"atoms_per_nm2": 8.4, "height_over_the_conductor's_highest_atom_A": 1.0, "bonds_within_1.25_times_its_shortest_A": {"Ta": [1.99, 1.99]}, "percent_of_the_conductance": 3.5}, "percent_of_the_conductance_by_layer_from_the_top": [["Ta", 58.0], ["As", 3.9], ["Ta", 25.7], ["As", 8.9]]}, "structure_in_r²SCAN": {"repeat_A": [[3.4446, 0.0, 0.0], [0.0, 3.4446, 0.0]], "currents'_directions": {"[010]": [1.0, 0.0, 0.0], "[100]": [0.0, -1.0, 0.0]}, "atoms_A": [["As", 1.851, 0.006, 7.25], ["Ta", 0.129, 1.728, 8.327], ["As", 1.851, 1.728, 10.224], ["Ta", 0.129, 0.006, 11.459], ["O", 0.129, 1.728, 12.455]]}, "notes_on_the_results": {"doubts": ["Of the bare film. It has moments in r²SCAN, unlike the bulk in these runs. r²SCAN tends to overestimate a metal's moments, so they may be too large or spurious."]}, "run_times": ["r²SCAN relaxation of a bulk crystal, in VASP, 2 runs (4 atoms): 40 to 210 s each on 16 vCPUs (AMD EPYC, Intel Xeon).", "r²SCAN bands of a bulk crystal, in VASP (4 atoms): 4,502 s on 32 vCPUs (Intel Xeon).", "PBEsol relaxation of a bulk crystal, in VASP, 2 runs (4 atoms): 20 to 116 s each on 16 vCPUs (AMD EPYC).", "PBEsol bands of a bulk crystal, in VASP (4 atoms): 2,964 s on 32 vCPUs (AMD EPYC).", "RPBE relaxation of a bulk crystal, in VASP, 2 runs (4 atoms): 23 to 119 s each on 16 vCPUs (AMD EPYC).", "RPBE bands of a bulk crystal, in VASP (4 atoms): 3,345 s on 32 vCPUs (AMD EPYC).", "PBEsol bands with spin–orbit coupling of a bulk crystal, in VASP (4 atoms): 20,873 s on 32 vCPUs (Intel Xeon).", "PBEsol relaxation of a film, in VASP, 9 runs (4 to 5 atoms): 33 to 636 s each on 16 vCPUs (AMD EPYC, Intel Xeon).", "r²SCAN relaxation of a film, in VASP, 3 runs (4 to 5 atoms): 162 to 542 s each on 16 vCPUs (AMD EPYC, Intel Xeon).", "r²SCAN single point of a film, in VASP, 6 runs (4 to 5 atoms): 151 to 421 s each on 16 vCPUs (AMD EPYC).", "r²SCAN bands of a film, in VASP, 2 runs (4 to 5 atoms): 1,274 to 1,543 s each on 16 vCPUs (AMD EPYC).", "r²SCAN single point of a bulk crystal, in VASP (4 atoms): 140 s on 16 vCPUs (AMD EPYC).", "PBEsol bands of a film, in VASP, 2 runs (4 to 5 atoms): 541 to 594 s each on 16 vCPUs (AMD EPYC, Intel Xeon).", "PBEsol single point of a film, in VASP, 2 runs (4 atoms): 88 to 93 s each on 16 vCPUs (AMD EPYC, Intel Xeon).", "PBEsol single point of a bulk crystal, in VASP (4 atoms): 45 s on 16 vCPUs (Intel Xeon).", "RPBE bands of a film, in VASP, 2 runs (4 to 5 atoms): 367 to 471 s each on 16 vCPUs (AMD EPYC, Intel Xeon).", "RPBE single point of a film, in VASP, 2 runs (4 atoms): 121 to 128 s each on 16 vCPUs (AMD EPYC).", "RPBE single point of a bulk crystal, in VASP (4 atoms): 52 s on 16 vCPUs (AMD EPYC).", "r²SCAN relaxation of a molecule, in VASP, 2 runs (2 atoms): 24 to 63 s each on 16 vCPUs (AMD EPYC).", "r²SCAN single point of a molecule, in VASP (2 atoms): 34 s on 16 vCPUs (AMD EPYC).", "PBEsol relaxation of a molecule, in VASP, 2 runs (2 atoms): 14 to 30 s each on 16 vCPUs (AMD EPYC).", "PBEsol single point of a molecule, in VASP (2 atoms): 14 s on 16 vCPUs (AMD EPYC).", "RPBE relaxation of a molecule, in VASP, 2 runs (2 atoms): 17 to 28 s each on 16 vCPUs (AMD EPYC).", "RPBE single point of a molecule, in VASP (2 atoms): 13 s on 16 vCPUs (AMD EPYC).", "PBEsol bands with spin–orbit coupling of a film, in VASP (5 atoms): 2,154 s on 16 vCPUs (AMD EPYC)."]}